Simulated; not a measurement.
{"formula": "Sr2NiRhO6", "space_group": "I4/m", "property": "refractive index and optical absorption", "method": {"name": "r²SCAN+U by independent particles, moved to HSE06's gap, without excitons, local fields, phonons or spin–orbit coupling", "program": "dft", "known_error": "We have no test on magnets, and in our tests on 54 other crystals with direct gaps over 1.2 eV, it missed the refractive index measured below the gap by 3% on average."}, "notes": ["The onsets share the error of HSE06's gap. In our tests on 44 magnetic insulators of 3d metals, HSE06 missed the measured gap, mostly an edge of absorption, by 0.7 eV on average, and was usually too wide.", "The remaining notes are on the crystal's structure and ground state.", "r²SCAN+U can choose the wrong magnetic order, or give one to a crystal that really has none."], "caution": "Some of these results are doubtful; see the notes after them.", "values": {"refractive_index_at_long_wavelengths": 3.12, "electronic_permittivity": 9.77, "refractive_index_at_589_nm": 3.35, "refractive_index_at_589_nm_by_polarisation": {"across c": 3.25, "along c": 3.53}, "birefringence_at_long_wavelengths": 0.023, "birefringence_at_589_nm": 0.421, "abbe_number": null, "onset_of_direct_absorption_at_1_per_μm_eV": 1.35, "onset_above_band_gap_eV": 0.08, "onset_of_direct_absorption_at_10_per_μm_eV": 1.56, "direct_absorption_at_589_nm_per_μm": 49, "efficiency_of_an_ideal_solar_cell_0.5_μm_thick_by_direct_absorption_percent": 31.3}, "structure": {"cell": {"a": 5.5, "c": 7.932}, "sites": [["Sr", "4d", 0, 0.5, 0.25], ["Ni", "2a", 0, 0, 0], ["Rh", "2b", 0, 0, 0.5], ["O", "4e", 0, 0, 0.257], ["O", "8h", 0.2156, 0.2962, 0]], "relaxed_in": "r²SCAN+U (U = 2.4 eV on Ni)", "starting_structure": "a calculated one from the Alexandria database"}, "ground_state": {"method": "r²SCAN+U", "program": "dft", "energy_above_hull_meV_per_atom": 0, "magnetic_order": "antiferromagnetic"}, "notes_on_the_results": {"notes": ["Every transition is moved up by 0.68 eV, which makes the least direct gap 1.28 eV, as in HSE06. That is also its band gap, to within 0.02 eV.", "The transition across r²SCAN+U's least direct gap is forbidden or nearly so: its Kane energy 2|p|²/m is under 0.01 eV. The first transition at that point whose mean Kane energy is 1 eV or more lies 2.92 eV higher.", "The polarisations' onsets lie close together: their spread, from where one reaches 1 per μm to where all do, is 0.03 eV.", "Up to 8 eV, the mean ε₂, smoothed, has peaks of 15 at 2.0 eV, 7.0 at 4.0 eV and 3.5 at 6.1 eV.", "Light of 589 nm lies above the direct gap, so the index there is the real part of a complex one, which we haven't tested and which can change fast with the wavelength. The mean index doesn't rise from 656 nm to 486, where it is 4.12 and 2.05, so it has no Abbe number.", "Sunlight (AM1.5G) offers 36.6 mA/cm² above the band gap of 1.27 eV, of which a film 500 nm thick on a mirror, with no reflection at its front, absorbs 34.8. With only the radiative loss of a perfect absorber with that gap, a film's efficiency would be 31.3%. That is as uncertain as the absorption near the edge.", "The shift exceeds the gap that it corrects, so the strength of the absorption near the edge is uncertain. Where that absorption is strong, the index is uncertain too, even at long wavelengths. In a magnet one shift for all transitions is crude, and those within an ion's own shell, which colour many such crystals, are missing. Its magnetic order, with its orbitals, has less symmetry than the given structure, and so adds to any difference between polarisations. Domains, or warmth, would average that part out.", "The order of its spins splits polarisations that the given structure makes alike, so the spread of the onsets is unsure, and the birefringence may owe something to that order.", "HSE06 can hold up moments and open a false gap in a compound of a 4d or 5d metal that is really a metal, as many ruthenates and molybdates are.", "The remaining notes are on the crystal's structure and ground state.", "In its magnetic order, a distortion shifts atoms by up to 0.04 Å, which is averaged out in the structure that is given.", "The crystal has moments on Rh, which has no U, and in our tests on such compounds the gap in r²SCAN+U was typically a third of HSE06's.", "The ground state leaves out spin–orbit coupling, which is strong on Rh, and can change or remove the moments, and with them the order and any gap."]}, "run_times": {"this_property": ["HSE06 single point with band energies (40 atoms, 16 k-points, bands at 9 k-points, spin-polarised): 2.1 min on 32 vCPUs (Intel Xeon).", "r²SCAN+U single point with independent-particle optics, 2 runs (40 atoms, 128 k-points, spin-polarised): 3.6 min (1 k-point for the optics, 130 empty bands) and 76 min (189 empty bands) on 16 vCPUs (AMD EPYC).", "Together these used 22 vCPU-hours."]}}